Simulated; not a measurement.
{"series": "Selective deposition: H₂ [hydrogen] on what Mo(CO)₆ [hexacarbonylmolybdenum] leaves on each surface", "what_changes": "the surface", "about": "These values are gathered from the members' own records, and the series may have further members that aren't given here. A pair of members is compared in the methods that have both. The methods disagree on it if two put it in opposite orders, each by more than any stated margin, and it's otherwise too close to tell if one is within that margin. Signs are counted likewise. A percentage is null where the mean size is within the margin. Agreement between methods doesn't show that they're right.", "quantities": [{"quantity": "the whole molecule's adsorption energy, in eV", "methods_and_checks": ["Plane-wave PAW DFT on slabs in the DFT code. Learned potentials proposed the structures, r²SCAN+rVV10 converged them, and any other method is a single point on those. Energies have no zero-point terms. The fastest of the searched reactions is taken for each member, by transition-state theory at 250 °C and 10 Pa, so its sort can change along the series. No rate can exceed the gas's collisions with a site. A star marks what is bound to the surface, and an amorphous face is one small patch, whose sites may not be typical. A product can fall back until its by-product leaves, or until a further step uses it up, which is assumed to take a second. An H atom that splits off an arriving molecule on a metal is assumed not to return. This method's transition states missed our check against measurements: r²SCAN+rVV10 put 18 of 19, mostly of small molecules on silicon and metals, lower against the gas than experiments do, and was off by 0.38 eV on average (76% of their mean size, or 3.7 decades in a rate at 250 °C), and rev-vdW-DF2 by 0.30 eV (59%). A second check judged r²SCAN+rVV10's mean errors by pass marks that we fixed beforehand. Its measurements are mostly of small molecules, and its desorptions mostly of weakly bound ones, near 200 K. The 55 free-energy barriers to desorption from metals were 22% off, mostly too high, which passes, but is no better than guessing one value for all (rev-vdW-DF2 was 30% off, mostly too low, and misses). Without Au and Ag r²SCAN+rVV10's error is 32%, which would miss. The 31 on bare oxides and graphite were 18% off, which passes (rev-vdW-DF2 was 29% off, and misses). The 20 prefactors of desorption were 1.5 decades off, mostly too high, which only just passes, but is no better than guessing one value for all. The 16 free-energy barriers to a first reaction on metals were 26% off, mostly too low, which misses (rev-vdW-DF2 was 26% off, mostly too low, and misses). The 14 free-energy barriers to a layer's decomposition on metals were 51% off, mostly too high, which misses, and is no better than guessing one value for all (rev-vdW-DF2 was 50% off, and misses). The worst was four times too high, in a perfect layer that left its fragments no free site, and 3 more layers gave no value. The 10 chances that a precursor reacts at a collision were 4.2 decades off, too high in 8, which misses, and is no better than guessing one value for all (rev-vdW-DF2 was 4.0 decades off, too high in 8, and misses). About half of those references are our estimates from the dose that saturates a face, whereas the calculation is for its best site. The 12 chances that H₂ or CH₄ reacts at a collision with a metal were 1.6 decades off, too high in 12, which passes (rev-vdW-DF2 was 1.0 decades off, too high in 10, and passes). The 43 full layers' densities were 27% off, which misses. On metals the outcome was right for 42 of 43 molecules that react on heating, and 18 of 27 that leave whole, which misses. Another 5 of its slowest cases hadn't ended. No rate was checked for a precursor of Mo, Ru or Hf, on a native oxide, or for any precursor on a layer. These are calculated steps on ideal slabs, and no forecast of whether or where a film grows, even where the methods agree. A rule that we built on such steps called 22 of 50 published cases of selective deposition rightly (44%), where always saying “no selectivity” gets 25."], "members": [{"member": "AlN(0001), with NH₂ on three in four of the top Al atoms and NH₃ on the rest", "note": "D3's coefficients for Mo switch near these structures, by a step of about 0.10 eV for each such atom, so HSE06-D3(BJ)'s values are less sure. The fragment is taken as given. By r²SCAN+rVV10 at 250 °C and 10 Pa it forms at 10^-9.4 s⁻¹ for each site.", "r²SCAN+rVV10": -0.07, "rev-vdW-DF2": -0.08, "optB88-vdW": -0.12, "HSE06-D3(BJ)": -0.09, "ωB97M-V": -0.09}, {"member": "Cu₂O(100) with 5.6 bridging OH per nm² (a model of copper's native oxide)", "note": "D3's coefficients for Mo switch near these structures, by a step of about 0.11 eV for each such atom, so HSE06-D3(BJ)'s values are less sure. The fragment is taken as given. By r²SCAN+rVV10 at 250 °C and 10 Pa it forms at 10^-4.6 s⁻¹ for each site.", "r²SCAN+rVV10": -0.09, "rev-vdW-DF2": -0.08, "optB88-vdW": -0.1, "HSE06-D3(BJ)": -0.11}, {"member": "Si(100)-(2×1), with one H on each dimer atom", "note": "The fragment is taken as given. By r²SCAN+rVV10 at 250 °C and 10 Pa it forms at 10^-9.7 s⁻¹ for each site. Our H-terminated Si(100) is taken to keep all its H, but a dimer's loss of H₂ costs only 2.2 eV on average in r²SCAN+rVV10. So a hot face has some bare dimers, whose reactions are left out, and can outweigh those that are given.", "r²SCAN+rVV10": -0.06, "rev-vdW-DF2": -0.07, "optB88-vdW": -0.1, "HSE06-D3(BJ)": -0.09, "ωB97M-V": -0.1}, {"member": "TiN(111), with a full layer of O in the places of the next N, and H on one O in three", "note": "The fragment is taken as given. By r²SCAN+rVV10 at 250 °C and 10 Pa it forms at 10^-8.1 s⁻¹ for each site. That first reaction has doubts of its own. Our oxidised TiN ends in a closed, ordered layer, in which each O is bonded to three Ti, with no terminal OH or open Ti. In r²SCAN+rVV10 at 250 °C, eight inhibitors reacted 3 to 26 decades more slowly on it than on our amorphous TiO₂, so a real, disordered oxide on TiN may be far more reactive.", "r²SCAN+rVV10": -0.11, "rev-vdW-DF2": -0.11, "optB88-vdW": -0.14}, {"member": "amorphous HfO₂ with 6.7 OH per nm²", "note": "D3's coefficients for Mo switch near these structures, by a step of about 0.09 eV for each such atom, so HSE06-D3(BJ)'s values are less sure. The fragment is taken as given. By r²SCAN+rVV10 at 250 °C and 10 Pa it forms at 10^-3.9 s⁻¹ for each site.", "r²SCAN+rVV10": -0.11, "rev-vdW-DF2": -0.1, "optB88-vdW": -0.14, "HSE06-D3(BJ)": -0.14, "ωB97M-V": -0.13}, {"member": "amorphous MoO₃ with 4.1 OH per nm² (a model of molybdenum's native oxide)", "note": "D3's coefficients for Mo switch near these structures, by a step of about 0.18 eV for each such atom, so HSE06-D3(BJ)'s values are less sure. The fragment is taken as given. By r²SCAN+rVV10 at 250 °C and 10 Pa it forms at 10^-7.2 s⁻¹ for each site. That first reaction has doubts of its own.", "r²SCAN+rVV10": -0.12, "rev-vdW-DF2": -0.12, "optB88-vdW": -0.15, "HSE06-D3(BJ)": -0.18}, {"member": "amorphous SiO₂ with 4.1 OH per nm²", "note": "D3's coefficients for Mo switch near these structures, by a step of about 0.08 eV for each such atom, so HSE06-D3(BJ)'s values are less sure. The fragment is taken as given. By r²SCAN+rVV10 at 250 °C and 10 Pa it forms at 10^-4.7 s⁻¹ for each site.", "r²SCAN+rVV10": -0.07, "rev-vdW-DF2": -0.12, "optB88-vdW": -0.1, "HSE06-D3(BJ)": -0.1, "ωB97M-V": -0.05}, {"member": "amorphous Si₃N₄ with 4.3 NH₂ and 4.3 NH per nm²", "note": "D3's coefficients for Mo switch near these structures, by a step of about 0.08 eV for each such atom, so HSE06-D3(BJ)'s values are less sure. The fragment is taken as given. By r²SCAN+rVV10 at 250 °C and 10 Pa it forms at 10^-6.2 s⁻¹ for each site.", "r²SCAN+rVV10": -0.1, "rev-vdW-DF2": -0.1, "optB88-vdW": -0.14, "HSE06-D3(BJ)": -0.12, "ωB97M-V": -0.12}, {"member": "amorphous Ta₂O₅ with 4.7 OH per nm²", "note": "D3's coefficients for Mo switch near these structures, by a step of about 0.08 eV for each such atom, so HSE06-D3(BJ)'s values are less sure. The fragment is taken as given. By r²SCAN+rVV10 at 250 °C and 10 Pa it forms at 10^-5.0 s⁻¹ for each site.", "r²SCAN+rVV10": -0.12, "rev-vdW-DF2": -0.1, "optB88-vdW": -0.16, "HSE06-D3(BJ)": -0.14, "ωB97M-V": -0.18}, {"member": "amorphous TiO₂ with 4.1 OH per nm²", "note": "D3's coefficients for Mo switch near these structures, by a step of about 0.08 eV for each such atom, so HSE06-D3(BJ)'s values are less sure. The fragment is taken as given. By r²SCAN+rVV10 at 250 °C and 10 Pa it forms at 10^-6.3 s⁻¹ for each site.", "r²SCAN+rVV10": -0.08, "rev-vdW-DF2": -0.07, "optB88-vdW": -0.09, "HSE06-D3(BJ)": -0.09, "ωB97M-V": -0.08}, {"member": "amorphous WO₃ with 4.1 OH per nm² (a model of tungsten's native oxide)", "note": "D3's coefficients for W switch near these structures, by a step of about 0.13 eV for each such atom, so HSE06-D3(BJ)'s values are less sure. The fragment is taken as given. By r²SCAN+rVV10 at 250 °C and 10 Pa it forms at 10^-6.2 s⁻¹ for each site. That first reaction has doubts of its own.", "r²SCAN+rVV10": -0.11, "rev-vdW-DF2": -0.12, "optB88-vdW": -0.16, "HSE06-D3(BJ)": -0.14}, {"member": "hydroxylated monoclinic ZrO₂(-111), with 4.5 bridging OH per nm²", "note": "D3's coefficients for Mo switch near these structures, by a step of about 0.10 eV for each such atom, so HSE06-D3(BJ)'s values are less sure. The fragment is taken as given. By r²SCAN+rVV10 at 250 °C and 10 Pa it forms at 10^-4.2 s⁻¹ for each site.", "r²SCAN+rVV10": -0.21, "rev-vdW-DF2": -0.16, "optB88-vdW": -0.2, "HSE06-D3(BJ)": -0.22, "ωB97M-V": -0.23}, {"member": "methylated amorphous SiO₂ (a model of SiOCH), with 2.8 Si–CH₃ and 1.4 OH per nm²", "note": "The fragment is taken as given. By r²SCAN+rVV10 at 250 °C and 10 Pa it forms at 10^-7.6 s⁻¹ for each site.", "r²SCAN+rVV10": -0.08, "rev-vdW-DF2": -0.1, "optB88-vdW": -0.15, "HSE06-D3(BJ)": -0.12, "ωB97M-V": -0.11}, {"member": "β-Si₃N₄(0001) with 6.0 OH and 6.0 NH per nm²", "note": "The fragment is taken as given. By r²SCAN+rVV10 at 250 °C and 10 Pa it forms at 10^-8.9 s⁻¹ for each site.", "r²SCAN+rVV10": -0.09, "rev-vdW-DF2": -0.08, "optB88-vdW": -0.11, "HSE06-D3(BJ)": -0.1, "ωB97M-V": -0.1}]}, {"quantity": "the energy of the fastest reaction's top, from the reactants, in eV", "methods_and_checks": ["Plane-wave PAW DFT on slabs in the DFT code. Learned potentials proposed the structures, r²SCAN+rVV10 converged them, and any other method is a single point on those. Energies have no zero-point terms. The fastest of the searched reactions is taken for each member, by transition-state theory at 250 °C and 10 Pa, so its sort can change along the series. No rate can exceed the gas's collisions with a site. A star marks what is bound to the surface, and an amorphous face is one small patch, whose sites may not be typical. A product can fall back until its by-product leaves, or until a further step uses it up, which is assumed to take a second. An H atom that splits off an arriving molecule on a metal is assumed not to return. This method's transition states missed our check against measurements: r²SCAN+rVV10 put 18 of 19, mostly of small molecules on silicon and metals, lower against the gas than experiments do, and was off by 0.38 eV on average (76% of their mean size, or 3.7 decades in a rate at 250 °C), and rev-vdW-DF2 by 0.30 eV (59%). A second check judged r²SCAN+rVV10's mean errors by pass marks that we fixed beforehand. Its measurements are mostly of small molecules, and its desorptions mostly of weakly bound ones, near 200 K. The 55 free-energy barriers to desorption from metals were 22% off, mostly too high, which passes, but is no better than guessing one value for all (rev-vdW-DF2 was 30% off, mostly too low, and misses). Without Au and Ag r²SCAN+rVV10's error is 32%, which would miss. The 31 on bare oxides and graphite were 18% off, which passes (rev-vdW-DF2 was 29% off, and misses). The 20 prefactors of desorption were 1.5 decades off, mostly too high, which only just passes, but is no better than guessing one value for all. The 16 free-energy barriers to a first reaction on metals were 26% off, mostly too low, which misses (rev-vdW-DF2 was 26% off, mostly too low, and misses). The 14 free-energy barriers to a layer's decomposition on metals were 51% off, mostly too high, which misses, and is no better than guessing one value for all (rev-vdW-DF2 was 50% off, and misses). The worst was four times too high, in a perfect layer that left its fragments no free site, and 3 more layers gave no value. The 10 chances that a precursor reacts at a collision were 4.2 decades off, too high in 8, which misses, and is no better than guessing one value for all (rev-vdW-DF2 was 4.0 decades off, too high in 8, and misses). About half of those references are our estimates from the dose that saturates a face, whereas the calculation is for its best site. The 12 chances that H₂ or CH₄ reacts at a collision with a metal were 1.6 decades off, too high in 12, which passes (rev-vdW-DF2 was 1.0 decades off, too high in 10, and passes). The 43 full layers' densities were 27% off, which misses. On metals the outcome was right for 42 of 43 molecules that react on heating, and 18 of 27 that leave whole, which misses. Another 5 of its slowest cases hadn't ended. No rate was checked for a precursor of Mo, Ru or Hf, on a native oxide, or for any precursor on a layer. These are calculated steps on ideal slabs, and no forecast of whether or where a film grows, even where the methods agree. A rule that we built on such steps called 22 of 50 published cases of selective deposition rightly (44%), where always saying “no selectivity” gets 25."], "members": [{"member": "AlN(0001), with NH₂ on three in four of the top Al atoms and NH₃ on the rest", "note": "Mo(CO)₅* + H₂ → Mo(CO)₅(H₂), which leaves the face. D3's coefficients for Mo switch near these structures, by a step of about 0.10 eV for each such atom, so HSE06-D3(BJ)'s values are less sure. The fragment is taken as given. By r²SCAN+rVV10 at 250 °C and 10 Pa it forms at 10^-9.4 s⁻¹ for each site.", "r²SCAN+rVV10": 0.86, "HSE06-D3(BJ)": 0.87, "ωB97M-V": 0.82}, {"member": "Cu₂O(100) with 5.6 bridging OH per nm² (a model of copper's native oxide)", "note": "Mo(CO)₅* + H₂ → Mo(CO)₅(H₂), which leaves the face. In r²SCAN+rVV10 its products lie 0.22 eV above that top, which can matter more to its rate. D3's coefficients for Mo switch near these structures, by a step of about 0.11 eV for each such atom, so HSE06-D3(BJ)'s values are less sure. The fragment is taken as given. By r²SCAN+rVV10 at 250 °C and 10 Pa it forms at 10^-4.6 s⁻¹ for each site.", "rev-vdW-DF2": 0.63, "optB88-vdW": 0.66, "HSE06-D3(BJ)": 0.71}, {"member": "Si(100)-(2×1), with one H on each dimer atom", "note": "Mo(CO)₅* + H₂ → Mo(CO)₄(H₂)* + CO. The fragment is taken as given. By r²SCAN+rVV10 at 250 °C and 10 Pa it forms at 10^-9.7 s⁻¹ for each site. Our H-terminated Si(100) is taken to keep all its H, but a dimer's loss of H₂ costs only 2.2 eV on average in r²SCAN+rVV10. So a hot face has some bare dimers, whose reactions are left out, and can outweigh those that are given.", "rev-vdW-DF2": 1.49, "optB88-vdW": 1.45, "HSE06-D3(BJ)": 1.36, "ωB97M-V": 1.3}, {"member": "TiN(111), with a full layer of O in the places of the next N, and H on one O in three", "note": "Mo(CO)₅* + H₂ → Mo(CO)₅(H₂), which leaves the face. The fragment is taken as given. By r²SCAN+rVV10 at 250 °C and 10 Pa it forms at 10^-8.1 s⁻¹ for each site. That first reaction has doubts of its own. Our oxidised TiN ends in a closed, ordered layer, in which each O is bonded to three Ti, with no terminal OH or open Ti. In r²SCAN+rVV10 at 250 °C, eight inhibitors reacted 3 to 26 decades more slowly on it than on our amorphous TiO₂, so a real, disordered oxide on TiN may be far more reactive.", "r²SCAN+rVV10": 0.78, "rev-vdW-DF2": 0.7, "optB88-vdW": 0.71}, {"member": "amorphous HfO₂ with 6.7 OH per nm²", "note": "Mo(CO)₅* + H₂ → Mo(CO)₄(H₂)* + CO. D3's coefficients for Mo switch near these structures, by a step of about 0.09 eV for each such atom, so HSE06-D3(BJ)'s values are less sure. The fragment is taken as given. By r²SCAN+rVV10 at 250 °C and 10 Pa it forms at 10^-3.9 s⁻¹ for each site.", "r²SCAN+rVV10": 1.1, "rev-vdW-DF2": 1.17, "optB88-vdW": 1.08, "HSE06-D3(BJ)": 1.04, "ωB97M-V": 0.87}, {"member": "amorphous MoO₃ with 4.1 OH per nm² (a model of molybdenum's native oxide)", "note": "Mo(CO)₅* + H₂ → Mo(CO)₅(H₂), which leaves the face. Its top is no saddle, but a structure on the way that stands in for one, so it's rough. In r²SCAN+rVV10 its products lie 0.29 eV above that top, which can matter more to its rate. D3's coefficients for Mo switch near these structures, by a step of about 0.18 eV for each such atom, so HSE06-D3(BJ)'s values are less sure. The fragment is taken as given. By r²SCAN+rVV10 at 250 °C and 10 Pa it forms at 10^-7.2 s⁻¹ for each site. That first reaction has doubts of its own.", "r²SCAN+rVV10": 0.48, "rev-vdW-DF2": 0.54, "optB88-vdW": 0.53, "HSE06-D3(BJ)": 0.25}, {"member": "amorphous SiO₂ with 4.1 OH per nm²", "note": "Mo(CO)₅* + H₂ → Mo(CO)₅(H₂), which leaves the face. In r²SCAN+rVV10 its products lie 0.48 eV above that top, which can matter more to its rate. D3's coefficients for Mo switch near these structures, by a step of about 0.08 eV for each such atom, so HSE06-D3(BJ)'s values are less sure. The fragment is taken as given. By r²SCAN+rVV10 at 250 °C and 10 Pa it forms at 10^-4.7 s⁻¹ for each site.", "r²SCAN+rVV10": 0.35, "rev-vdW-DF2": 0.31, "optB88-vdW": 0.36, "HSE06-D3(BJ)": 0.29, "ωB97M-V": 0.36}, {"member": "amorphous Si₃N₄ with 4.3 NH₂ and 4.3 NH per nm²", "note": "Mo(CO)₅* + H₂ → Mo(CO)₅(H₂), which leaves the face. In r²SCAN+rVV10 its products lie 0.28 eV above that top, which can matter more to its rate. D3's coefficients for Mo switch near these structures, by a step of about 0.08 eV for each such atom, so HSE06-D3(BJ)'s values are less sure. The fragment is taken as given. By r²SCAN+rVV10 at 250 °C and 10 Pa it forms at 10^-6.2 s⁻¹ for each site.", "r²SCAN+rVV10": 0.89, "rev-vdW-DF2": 0.91, "optB88-vdW": 0.9, "HSE06-D3(BJ)": 0.9, "ωB97M-V": 0.88}, {"member": "amorphous Ta₂O₅ with 4.7 OH per nm²", "note": "Mo(CO)₅* + H₂ → Mo(CO)₅(H₂), which leaves the face. In r²SCAN+rVV10 its products lie 0.40 eV above that top, which can matter more to its rate. D3's coefficients for Mo switch near these structures, by a step of about 0.08 eV for each such atom, so HSE06-D3(BJ)'s values are less sure. The fragment is taken as given. By r²SCAN+rVV10 at 250 °C and 10 Pa it forms at 10^-5.0 s⁻¹ for each site.", "r²SCAN+rVV10": 0.66, "rev-vdW-DF2": 0.61, "optB88-vdW": 0.59, "HSE06-D3(BJ)": 0.62, "ωB97M-V": 0.55}, {"member": "amorphous TiO₂ with 4.1 OH per nm²", "note": "Mo(CO)₅* + H₂ → Mo(CO)₅(H₂), which leaves the face. In r²SCAN+rVV10 its products lie 0.21 eV above that top, which can matter more to its rate. D3's coefficients for Mo switch near these structures, by a step of about 0.08 eV for each such atom, so HSE06-D3(BJ)'s values are less sure. The fragment is taken as given. By r²SCAN+rVV10 at 250 °C and 10 Pa it forms at 10^-6.3 s⁻¹ for each site.", "r²SCAN+rVV10": 0.67, "rev-vdW-DF2": 0.64, "optB88-vdW": 0.63, "HSE06-D3(BJ)": 0.63, "ωB97M-V": 0.64}, {"member": "amorphous WO₃ with 4.1 OH per nm² (a model of tungsten's native oxide)", "note": "Mo(CO)₅* + H₂ → Mo(CO)₅(H₂), which leaves the face. Its top is no saddle, but a structure on the way that stands in for one, so it's rough. In r²SCAN+rVV10 its products lie 0.26 eV above that top, which can matter more to its rate. D3's coefficients for W switch near these structures, by a step of about 0.13 eV for each such atom, so HSE06-D3(BJ)'s values are less sure. The fragment is taken as given. By r²SCAN+rVV10 at 250 °C and 10 Pa it forms at 10^-6.2 s⁻¹ for each site. That first reaction has doubts of its own.", "r²SCAN+rVV10": 0.49, "rev-vdW-DF2": 0.53, "optB88-vdW": 0.53, "HSE06-D3(BJ)": 0.41}, {"member": "hydroxylated monoclinic ZrO₂(-111), with 4.5 bridging OH per nm²", "note": "Mo(CO)₅* + H₂ → Mo(CO)₅(H₂), which leaves the face. In r²SCAN+rVV10 its products lie 0.39 eV above that top, which can matter more to its rate. D3's coefficients for Mo switch near these structures, by a step of about 0.10 eV for each such atom, so HSE06-D3(BJ)'s values are less sure. The fragment is taken as given. By r²SCAN+rVV10 at 250 °C and 10 Pa it forms at 10^-4.2 s⁻¹ for each site.", "r²SCAN+rVV10": 0.78, "rev-vdW-DF2": 0.79, "optB88-vdW": 0.79, "HSE06-D3(BJ)": 0.83, "ωB97M-V": 0.74}, {"member": "methylated amorphous SiO₂ (a model of SiOCH), with 2.8 Si–CH₃ and 1.4 OH per nm²", "note": "Mo(CO)₅* + H₂ → Mo(CO)₅(H₂), which leaves the face. The fragment is taken as given. By r²SCAN+rVV10 at 250 °C and 10 Pa it forms at 10^-7.6 s⁻¹ for each site.", "r²SCAN+rVV10": 0.39, "rev-vdW-DF2": 0.36, "optB88-vdW": 0.35, "HSE06-D3(BJ)": 0.35, "ωB97M-V": 0.37}, {"member": "β-Si₃N₄(0001) with 6.0 OH and 6.0 NH per nm²", "note": "Mo(CO)₅* + H₂ → Mo(CO)₅(H₂), which leaves the face. Its saddle is very loose, or another motion's. The fragment is taken as given. By r²SCAN+rVV10 at 250 °C and 10 Pa it forms at 10^-8.9 s⁻¹ for each site.", "r²SCAN+rVV10": 0.55, "rev-vdW-DF2": 0.55, "optB88-vdW": 0.54, "HSE06-D3(BJ)": 0.55, "ωB97M-V": 0.49}]}, {"quantity": "the fastest reaction's barrier from the bound molecule, in eV"}, {"quantity": "the fastest reaction's effective free-energy barrier G at 250 °C and 10 Pa, in eV, such that its rate for a site is (kT/h) exp(−G/kT)"}]}